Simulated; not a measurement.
{"formula": "PbAs2O6", "space_group": "P6_3/mcm", "property": "relaxed structure and formation energy", "method": {"name": "r²SCAN", "program": "dft", "known_error": "On oxides and halides in our tests, it missed measured formation enthalpies by 0.07 eV per atom and volumes by 1% on average. Its competing phases and elements may have used any of our builds. Put on one zero, their energies agreed within 0.13 meV per atom in nine of ten, but about one magnetic run in fifty ended in another state."}, "notes": ["A learned potential took the relaxation's first steps, and DFT finished it. No distortion of lower symmetry was looked for, except any that an order of spins or orbitals brings, so the crystal may be unstable against one.", "The values with spin–orbit coupling rest on a further run, with no atom moved. All the others leave it out. In our tests on four compounds of Pb, formation energies lay 0.12 eV per atom below measured enthalpies on average without the coupling, and 0.03 below with it.", "The hull is built from a list of measured and predicted phases of these elements, in the same method. Most of those were relaxed by a learned potential and then loosely by DFT, which in a few left the potential's cell as it was.", "Without spin–orbit coupling, which lowers free atoms of Tl, Pb, Bi and Po, the cohesive energy is too high.", "The formation energy is relative to fcc Pb, black As (not its usual form) and O₂ molecules.", "The gap in r²SCAN is typically 20 to 30% too narrow, by our tests.", "With spin–orbit coupling a gap in r²SCAN is usually too narrow, so it needn't be nearer the real one than the gap without."], "caution": "Some of these results are doubtful; see the notes after them.", "structure": {"cell": {"a": 4.886, "c": 11.062}, "sites": [["Pb", "2a", 0, 0, 0.25], ["As", "4d", "1/3", "2/3", 0], ["O", "12k", 0.3838, 0, 0.0936]], "relaxed_in": "r²SCAN", "before_relaxation": {"source": "a guess, made by putting other elements into another crystal's structure, and relaxing or resizing it with learned potentials", "space_group": "P6_3/mcm", "cell": {"a": 4.887, "c": 11.068}, "sites": [["Pb", "2a", 0, 0, 0.25], ["As", "4d", "1/3", "2/3", 0], ["O", "12k", 0.3832, 0, 0.0936]]}}, "values": {"formation_energy_eV_per_atom": -1.393, "energy_above_hull_meV_per_atom": 0, "cohesive_energy_eV_per_atom": 4.24, "band_gap_eV": 3.12, "gap_is_direct": false, "least_direct_gap_eV": 3.45, "density_g_per_cm3": 6.58, "volume_Å3_per_atom": 12.71, "magnetic_order": "none", "formation_energy_with_spin_orbit_eV_per_atom": -1.351, "band_gap_with_spin_orbit_eV": 2.95, "least_direct_gap_with_spin_orbit_eV": 3.28, "dimensions_of_bonding": 3, "is_polar": false, "nearest_neighbours_Å": {"As–O": 1.84, "Pb–O": 2.55}, "neighbours": {"Pb": "6 O at 2.55 Å [PbO₆ trigonal prism]", "As": "6 O at 1.84 Å [AsO₆ octahedron, angles 80 to 99°]", "O": "2 As at 1.84 Å (100° apart) and 1 Pb at 2.55 Å"}, "lowest_mixture_of_other_formulas": [{"formula": "As2O5", "space_group": "P2_12_12_1", "share_of_atoms": 0.518, "formation_energy_eV_per_atom": -1.209, "structure_is_from": "the Materials Project"}, {"formula": "Pb3(AsO4)2", "space_group": "P2_1/c", "share_of_atoms": 0.481, "formation_energy_eV_per_atom": -1.453, "structure_is_from": "the Materials Project"}], "energy_above_that_mixture_meV_per_atom": -67}, "measured": ["Measured on Pb(AsO3)2 (P-31m): density 6.42 g/cm³ (288 K).", "Measured on Pb(AsO3)2 (P-31m): density 6.42 g/cm³ (288 K, specific gravity 15/15 C, crystalline salt)."], "notes_on_the_results": {"notes": ["Through its 6 O, Pb shares corners with 12 As. Through its 6 O, As shares edges with 3 As, and corners with 6 Pb.", "Another structure of this formula, one from the Materials Project in space group P-31m, is level with the crystal, and has nearly the same volume.", "The relaxed crystal is itself among the listed phases, one built by analogy with a form of SrAs₂O₆.", "No moments survive from a start with parallel spins.", "The band gap is indirect, from K to Γ. The least direct gap lies at Γ."]}, "run_times": {"relaxation_and_ground_state": ["The learned potential PET-MAD, first guess at the structure, which DFT may not use (18 atoms): 15 s on 4 vCPUs (AMD EPYC).", "r²SCAN single point, 3 runs (18 atoms): from 9 s (32 k-points) to 15 s (256 k-points) on 4 vCPUs (Intel Xeon), summing to 39 s.", "r²SCAN relaxation (18 atoms, 50 k-points, 5 steps): 14 s on 4 vCPUs (Intel Xeon).", "r²SCAN single point with band energies, 2 runs (18 atoms, 50 k-points): 16 s (bands at 46 k-points) and 16 s (bands at 6 k-points) on 4 vCPUs (Intel Xeon).", "r²SCAN+SOC single point with band energies, 2 runs (18 atoms, 32 k-points): 8 s (bands at 10 k-points) and 14 s (with a search for the band edges over many further k-points) on 16 vCPUs (Intel Xeon).", "Together these used 13 vCPU-minutes."]}}